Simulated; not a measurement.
{"formula": "LiCoO2", "space_group": "R-3m", "property": "relaxed structure and ground state", "method": {"name": "r²SCAN+U (U = 2.3 eV on Co)", "program": "dft", "in_general": "The crystal is relaxed with density functional theory in a plane-wave PAW code, using r²SCAN+U, with spin. That is r²SCAN, a meta-GGA functional, with Dudarev's U of 1.4 eV on Ti, 1 eV on V, 1 eV on Cr, 1.7 eV on Mn, 2.5 eV on Fe, 2.3 eV on Co, 2.4 eV on Ni, 2.7 eV on Mo and 3 eV on W. DFT starts from a learned potential's guess (PET-MAD or PET-OMat) where that lies near the starting structure, and from the starting structure too where the guess goes far. A few collinear magnetic orders are tried wherever a moment survives, and the relaxation keeps the starting symmetry unless such an order, or an order of the orbitals, lowers it. All this is at 0 K, for perfectly ordered crystals, without zero-point energy, spin–orbit coupling or long-range dispersion forces. Each U acts on the metal's d orbitals, made orthogonal to its neighbours' orbitals. Shinagawa et al. fitted the values to oxides' enthalpies and cathodes' voltages (2026, arXiv:2611.35542), and we refitted V's and Fe's to measured enthalpies, since theirs act on other orbitals and are too strong on these. With a U the d electrons can settle in several states. So where a magnetic ion's electrons have a choice of orbitals, or a magnet has little or no gap, the DFT code searches for the lowest state within the cell. Where its orbitals have less symmetry than the crystal, the atoms are free to follow. Bonding puts some charge into orbitals that are formally empty, most often under 0.4 of an electron for each orbital and spin, but up to about 0.75 in those that point at the anions around trivalent or tetravalent Mn or Ni. So a d shell's printed occupations add up to more than its ion's count, by about 0.3 for a divalent ion in an oxide, 1 for a trivalent one, 2 for a tetravalent one, and 2 to 4.5 where it is formally empty.", "caveats": ["The reference energies of O₂, F₂, Cl₂ and each metal with a U, and most values of U, were fitted to measured formation enthalpies, which may have included this crystal's."]}, "values": {"volume_Å3_per_atom": 7.96, "density_g_per_cm3": 5.1, "formation_energy_eV_per_atom": -1.699, "band_gap_eV": 2.86, "least_direct_gap_eV": 2.95, "magnetic_order": "none"}, "structure": {"cell": {"a": 2.807, "c": 14.002}, "sites": [["Li", "3a", 0, 0, 0], ["Co", "3b", 0, 0, 0.5], ["O", "6c", 0, 0, 0.2398]], "relaxed_in": "r²SCAN+U (U = 2.3 eV on Co)", "starting_structure": "a measured one from the Crystallography Open Database", "before_relaxation": {"space_group": "R-3m", "cell": {"a": 2.815, "c": 14.052}, "sites": [["Li", "3a", 0, 0, 0], ["Co", "3b", 0, 0, 0.5], ["O", "6c", 0, 0, 0.2397]]}}, "measured": ["Measured at 298 K: a = 2.815 Å and c = 14.052 Å (Lin et al., Crystal Growth & Design, 2012; COD 4505482). The relaxed volume is 0.9% smaller. In the measured cell, the relaxed fractional coordinates put every atom within 0.01 Å of its measured place."], "notes_on_the_results": {"notes": ["Relaxed LiCoO₂: space group R-3m, 4 atoms in the primitive cell, 7.96 Å³ per atom, 5.10 g/cm³", "Neighbours: Li has 6 O at 2.08 Å [LiO₆ octahedron, angles 85 to 95°]. Co has 6 O at 1.92 Å [CoO₆ octahedron, angles 86 to 94°]. O has 3 Co at 1.92 Å and 3 Li at 2.08 Å. The shortest Li–Li distance is 2.81 Å, Co–Co 2.81 Å and Li–Co 2.84 Å.", "Formation energy: −1.699 eV per atom, from bcc Li (space group Im-3m), Co's fitted energy and O₂'s fitted energy.", "Magnetism: no moments. No lower state came from starting with parallel or opposed spins.", "Occupations of the d shells' natural orbitals, out of 1 for each spin, with U = 2.3 eV on Co: Co, 1.00 × 3, 0.33 × 2 in both spins.", "A run that starts from free atoms' orbitals, with high parallel spins, ends instead in another insulating state with moments of 3.0 μB. That lies 289 meV per atom above the lowest state that a search of the orbitals finds, with both on a starting guess that a learned potential had relaxed and DFT hadn't.", "Band gap (r²SCAN+U): 2.86 eV, indirect, from a point near k = (0.16, 0.01, 1.37) to a point near k = (0.27, 0, 1.14). At their nearest, the two edges' k-points lie 0.27 Å⁻¹ apart. The least direct gap is 2.95 eV, at a point near k = (0.23, 0, 1.17). Here k is in the reciprocal axes of the conventional cell."]}, "run_times": {"this_calculation": ["r²SCAN+U single point, 13 runs: from 1 s (4 atoms, 196 k-points, light settings) to 37 s (8 atoms, 250 k-points, spin-polarised, light settings) on 4 vCPUs (Intel Xeon), summing to 3.2 min.", "r²SCAN+U search for the lowest filling of the orbitals, 2 runs (4 atoms, spin-polarised, light settings): 28 s (108 k-points) and 56 s (64 k-points) on 4 vCPUs (Intel Xeon).", "r²SCAN+U relaxation (4 atoms, 256 k-points, 5 steps): 5 s on 4 vCPUs (Intel Xeon).", "r²SCAN+U single point with band energies, 3 runs (4 atoms, 1,323 k-points): from 4 s (bands at 182 k-points) to 4 s (bands at 19 k-points) on 4 vCPUs (Intel Xeon), summing to 12 s.", "Together these used 20 vCPU-minutes."]}}